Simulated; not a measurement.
{"formula": "Ba3Ir(CN)3", "space_group": "P6_3/m", "property": "point defect", "of": {"defect": "S on N's site"}, "method": {"name": "HSE06 supercell at one k-point, with the atoms held where r²SCAN left them after a search in PBEsol, and corrected for its size", "program": "VASP 6.6.1, with our DFT code for the band gap and the permittivities, and pydefect 0.10.1 for the correction", "known_error": "Twenty donors' levels were 0.13 eV from measured ones on average, but the eight deeper than 0.1 eV were 0.3 off and the worst 1.2."}, "notes": ["Charges from +1 to −1 were calculated, in a supercell of 60 atoms whose images lie 10.9 Å apart. There, at one mean-value k-point, away from Γ, VASP relaxed ten defect structures with PBEsol, and then, with r²SCAN, the best at each charge that the defect held. A relaxation stops, often at its first step in the second functional, once it is predicted to gain under 4 meV more in the first or 8 meV in the second, and that gain is counted. One that runs out of steps may have up to 50 meV left. The size correction (after Kumagai and Oba) uses a static permittivity of 11.6 to 14.3 by axis.", "Only the nearest neighbours are listed, so longer bonds may be left out."], "caution": "Some of these results are doubtful; see the notes after them.", "structure": {"cell": {"a": 9.267, "c": 5.793}, "sites": [["Ba", "6h", 0.3757, 0.0715, 0.25], ["Ir", "2c", "1/3", "2/3", 0.25], ["C", "6h", 0.1477, 0.6994, 0.25], ["N", "6h", 0.0303, 0.7262, 0.25]], "relaxed_in": "r²SCAN", "starting_structure": "a calculated one from the Materials Project"}, "values": {"host_band_gap_eV": 1.14, "stable_charges": null, "transition_levels": [{"charges": "+1/-1", "above_valence_band_eV": null, "below_conduction_band_eV": null}]}, "ground_state": {"method": "r²SCAN", "program": "our DFT code", "energy_above_hull_meV_per_atom": 0, "magnetic_order": "none"}, "notes_on_the_results": {"notes": ["VASP then ran HSE06 on two of the defect's structures and on the perfect cell, with the atoms held. Those are the states that were stable in r²SCAN or might become so, and the hybrid hasn't tested any other charge. The valence-band top is the perfect cell's highest level, moved by r²SCAN's step from its k-point to the true top, and the gap of 1.1 eV is HSE06's by our DFT code. These values leave out spin–orbit coupling, which hardly changes the ground state's gap.", "As the Fermi level rises through the gap, the defect's charge seems to go from +1 to −1. (+1/−1) isn't settled: at a charge of 0, not every starting structure settled in the search for a distortion that traps its electron. Whatever that state's energy, the charges +1 and −1 cross 0.68 eV above the valence-band top and 0.46 eV below the conduction-band bottom, so the donor level is at least that deep. The charge of −1 may not be stable at all, since the state at a charge of 0 may lie lower.", "Counting from the valence-band top, the study from r²SCAN's energies, in the same gap, has (+1/−1) unsettled at 0.60 eV.", "At a charge of +1, it has 1 C at 1.69 Å, where N had 1 C at 1.23 Å, and lies 0.8 Å off the site. At a charge of −1, it has 1 C at 1.84 Å, where N had 1 C at 1.23 Å, and lies 0.9 Å off the site.", "Not every starting structure settled in the search for a distortion that traps an electron at a charge of +1, so a lower state at a charge of 0 may have been missed.", "The remaining notes are on the crystal's structure and ground state.", "At its size, the gap in r²SCAN is typically 20 to 40% too narrow, by our tests, and can be under half the real one."]}, "run_times": {"this_property": ["Our DFT code, r²SCAN single point (20 atoms, 36 k-points): 18 s on 4 vCPUs (AMD EPYC).", "Our DFT code, HSE06 single point with band energies (20 atoms, 45 k-points, bands at 2 k-points): 2.6 min on 16 vCPUs (AMD EPYC).", "Our DFT code, HSE06 single point (20 atoms, 45 k-points): 1.8 min on 16 vCPUs (AMD EPYC).", "Our DFT code, r²SCAN single point with band energies (20 atoms, 80 k-points, bands at 4 k-points): 19 s on 4 vCPUs (AMD EPYC).", "Our DFT code, r²SCAN DFPT Γ-point phonons, permittivity and Born charges with their ground state (20 atoms, 96 k-points, further k-points of its own for the field's response): 99 s on 16 vCPUs (AMD EPYC).", "pydefect, finite-size charge corrections, 25 runs: 2 to 3 s each on 4 vCPUs, summing to 58 s.", "Its runs, timed or not, include those on the perfect crystal, and the semilocal search for the defect's structures."]}}